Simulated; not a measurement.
{"formula": "Zr3RhGa3", "space_group": "Cmcm", "property": "plasma frequency and Fermi velocity", "method": {"name": "r²SCAN", "program": "The DFT code and BoltzTraP2 26.3.1", "known_error": "In our tests on 28 metals, its plasma frequencies missed the measured ones by 13% in the median and were mostly too high, most of all in the magnets Fe and FeSn, at 1.7 and 2.6 times the measured."}, "notes": ["BoltzTraP2 interpolated the bands from 1048 irreducible k-points. The sums over the Fermi surface are at 300 K, without spin–orbit coupling. The plasma frequency is Drude's, unscreened. All electrons are taken to have one mean free path λ, which isn't calculated. Correlations that make electrons heavier are left out."], "values": {"plasma_frequency_eV": 3.44, "rms_fermi_velocity_1e5_m_per_s": 3.23, "resistivity_times_mean_free_path_1e-16_ohm_m2": 15.3, "lowest_plasma_frequency_eV": 2.66, "highest_plasma_frequency_eV": 4.37, "resistivity_times_mean_free_path_along_best_axis_1e-16_ohm_m2": 9.84, "resistivity_times_mean_free_path_along_worst_axis_1e-16_ohm_m2": 22.4}, "structure": {"cell": {"a": 3.672, "b": 10.276, "c": 13.457}, "sites": [["Zr", "4c", 0, 0.0052, 0.25], ["Zr", "8f", 0, 0.3097, 0.096], ["Rh", "4a", 0, 0, 0], ["Ga", "4c", 0, 0.7381, 0.25], ["Ga", "8f", 0, 0.4085, 0.6026]], "relaxed_in": "r²SCAN", "starting_structure": "a calculated one from the Alexandria database"}, "ground_state": {"method": "r²SCAN", "program": "dft", "energy_above_hull_meV_per_atom": 70, "magnetic_order": "none"}, "notes_on_the_results": {"notes": ["The plasma frequency is 4.37 eV along a, 3.05 along b and 2.66 along c, with a root mean square of 3.44. On their own k-mesh, these sums have 0.79 states per eV and atom at the Fermi level.", "The resistivity times λ is 9.84 × 10⁻¹⁶ Ω m² along a, 20.1 along b and 22.4 along c, with a harmonic mean of 15.3."]}, "run_times": {"this_property": ["r²SCAN single point with band energies, 7 runs (14 atoms, 192 k-points): from 22 s (bands at 68 k-points) to 2.5 min (bands at 1,048 k-points) on 16 vCPUs (Intel Xeon), summing to 8.2 min.", "BoltzTraP2, band interpolation and Boltzmann transport, 4 runs (14 atoms, 11 bands): from 3 s (68 irreducible k-points) to 9 s (1,048 irreducible k-points) on 4 vCPUs (AMD EPYC), summing to 19 s.", "Together these used 2.2 vCPU-hours."]}}